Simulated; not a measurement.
{"formula": "Li2Co12P7", "space_group": "P-6", "property": "orbital make-up of the electronic states", "method": {"name": "r²SCAN, with Löwdin's projections of the states", "program": "our DFT code", "known_error": "In our tests on 61 crystals, our DFT code and VASP agreed within 0.05 eV on a centre and 1 point on a share nine times in ten, but another choice of orbitals often changes a share by 10 to 60% of itself, and typically moves a centre by 0.1 eV, or by 0.3 for an early metal's d and 0.7 for a metal's p."}, "notes": ["Our DFT code projects the states on free atoms' orbitals, made orthogonal by Löwdin's method, and our own script averages over energy, so counts and shares are approximate.", "A shell's centre is the mean energy of the middle 80% of its filled states, over all its element's atoms, and its marks are the means around their 10% and 90% points. Its count includes its share of the bonds, so a formally empty shell has one too.", "Energies are from the Fermi level, and states are counted down to −12 eV, or −17 for P 3p. A shell may have gaps between its marks, so its centre is a mean and needn't be a level. Weight in a distant band can pull a mark far out, and the centre too.", "Densities of states are of both spins, and are converged to about 5%, except beside narrow peaks and in dips. Those at the Fermi level are averaged over about 0.1 eV, so beside a steep edge they take in its tail.", "The rest of the states lies in shells that aren't named, such as most elements' outer s, or in no orbital, as between the atoms. Most metals' empty p shells aren't projected on, so their neighbours' counts and shares take in part of that weight.", "The remaining notes are on the crystal's structure and ground state.", "r²SCAN can give a metal moments that are too large, or that the real one lacks, and can choose the wrong order."], "values": {"filled_shells": {"Co 3d": {"electrons_per_atom": 8.0, "centre_eV": -2.2, "lower_mark_eV": -4.9, "upper_mark_eV": -0.7}, "P 3p": {"electrons_per_atom": 3.8, "centre_eV": -5.41, "lower_mark_eV": -7.3, "upper_mark_eV": -2.7}}, "states_at_the_fermi_level_per_eV_per_atom": 0.35, "mean_states_per_eV_per_atom_in_ranges_from_the_fermi_level": {"−1.5 to 0 eV": 1.14, "−0.3 to 0 eV": 0.46, "0 to 0.3 eV": 0.41, "0 to 1.5 eV": 0.51}, "shares_at_the_fermi_level_percent": {"Co 3d": 82, "P 3p": 11, "the rest": 6}, "states_at_the_fermi_level_per_eV_per_atom_of_its_element": {"Co 3d": 0.51, "P 3p": 0.12}}, "structure": {"cell": {"a": 8.803, "c": 3.455}, "sites": [["Li", "1a", 0, 0, 0], ["Li", "1d", "1/3", "2/3", 0.5], ["Co", "3j", 0.1029, 0.3923, 0], ["Co", "3j", 0.3915, 0.2161, 0], ["Co", "3k", 0.0523, 0.7709, 0.5], ["Co", "3k", 0.5321, 0.0984, 0.5], ["P", "1e", "2/3", "1/3", 0], ["P", "3j", 0.0818, 0.6258, 0], ["P", "3k", 0.2557, 0.0428, 0.5]], "relaxed_in": "r²SCAN", "starting_structure": "a calculated one from the Materials Project"}, "ground_state": {"method": "r²SCAN", "program": "our DFT code", "energy_above_hull_meV_per_atom": 0, "magnetic_order": "antiferromagnetic"}, "notes_on_the_results": {"notes": ["Within 1.5 eV of the Fermi level the density of states, per eV and atom and averaged over about 0.1 eV, is highest (2.04) at −1.00 eV. It stays above half of that from −2.08 to −0.73 eV, which reaches beyond those 1.5 eV. Within 1.5 eV of the Fermi level it is lowest (0.32) at +0.90 eV."]}, "run_times": {"this_property": ["Our DFT code, r²SCAN single point with density of states (42 atoms, 5×5×5 k-mesh, 810-point k-mesh for the density of states, spin-polarised): 6.0 min on 16 vCPUs (AMD EPYC)."]}}